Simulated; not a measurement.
{"formula": "La2ScTaO7", "space_group": "Imma", "property": "Seebeck coefficient against doping and temperature", "of": {"carriers": "holes"}, "method": {"name": "Boltzmann equation at a constant relaxation time, on r²SCAN's bands with spin–orbit coupling", "program": "The DFT code and BoltzTraP2 26.3.1", "known_error": "In our only tests with gaps over 1 eV in r²SCAN, on three oxides and TiCoSb, whose gaps reach 2.2 eV, it fell short of all 14 measured coefficients, typically by a third."}, "notes": ["BoltzTraP2 interpolated the bands from 96 k-points that symmetry leaves distinct, and misses further points near the edges by about 1 meV.", "Each mass is that of one parabolic band with as many holes and the same conductivity or Seebeck coefficient.", "The values without an axis are for grains of all orientations side by side.", "While one sign of carrier conducts, the coefficient depends on how the relaxation time changes with energy, and not on its length. The second set of values has scattering in proportion to the density of states, which in doped crystals missed measurements by more, nearly always falling short, and sometimes had the wrong sign.", "The highest power factor is sought among the dopings of 10¹⁷ to 10²¹ per cm³ that give the coefficient the carriers' own sign, and leave the Fermi level within 0.5 eV of the gap.", "Doping only moves the Fermi level in the static crystal's bands, which is crude at 10²¹ per cm³. Phonon drag and polarons are left out, and whether the crystal can be so doped or so heated isn't calculated.", "The remaining notes are on the crystal's structure and ground state.", "In a wide-gap oxide of Ti, V, Nb, Ta, Mo or W, the gap in r²SCAN is typically 0 to 15% below the measured edge of absorption, by our tests."], "values": {"net_doping_per_cm3": [1e+18, 1e+19, 1e+20, 1e+21], "seebeck_coefficient_microvolt_per_K": {"300 K": [630, 432, 242, 88], "600 K": [724, 525, 329, 144], "900 K": [770, 571, 374, 181]}, "seebeck_coefficient_with_scattering_by_density_of_states_microvolt_per_K": {"300 K": [550, 352, 167, 38], "600 K": [654, 456, 260, 87], "900 K": [712, 514, 316, 129]}, "seebeck_coefficient_by_axis_microvolt_per_K": {"a": {"300 K": [638, 441, 250, 93], "600 K": [724, 526, 329, 139], "900 K": [761, 563, 365, 168]}, "b": {"300 K": [620, 423, 231, 66], "600 K": [712, 514, 318, 138], "900 K": [771, 572, 375, 188]}, "c": {"300 K": [600, 402, 212, 84], "600 K": [731, 533, 340, 181], "900 K": [807, 609, 413, 230]}}, "conductivity_over_relaxation_time_1e18_per_ohm_m_s": {"300 K": [0.016, 0.16, 1.6, 12], "600 K": [0.012, 0.12, 1.1, 9.5], "900 K": [0.0086, 0.085, 0.84, 7.3]}, "conductivity_over_relaxation_time_by_axis_1e18_per_ohm_m_s": {"a": {"300 K": [0.033, 0.33, 3.2, 27], "600 K": [0.025, 0.25, 2.5, 21], "900 K": [0.018, 0.18, 1.8, 15]}, "b": {"300 K": [0.0083, 0.083, 0.8, 5.5], "600 K": [0.0054, 0.054, 0.53, 4.1], "900 K": [0.0039, 0.039, 0.38, 3.3]}, "c": {"300 K": [0.0072, 0.072, 0.66, 3.8], "600 K": [0.0046, 0.046, 0.44, 3.7], "900 K": [0.0038, 0.038, 0.37, 3.4]}}, "fermi_level_below_the_valence_band_top_eV": {"300 K": [-0.12, -0.06, 0.0, 0.1], "600 K": [-0.31, -0.19, -0.07, 0.07], "900 K": [-0.53, -0.35, -0.17, 0.02]}, "conductivity_mass_in_electron_masses": {"300 K": [1.7, 1.7, 1.8, 2.3], "600 K": [2.4, 2.4, 2.5, 3.0], "900 K": [3.3, 3.3, 3.3, 3.8]}, "seebeck_mass_in_electron_masses": {"300 K": [2.9, 2.9, 2.9, 3.1], "600 K": [3.0, 3.0, 3.0, 2.9], "900 K": [2.8, 2.8, 2.8, 2.7]}, "highest_power_factor_over_relaxation_time_1e10_W_per_m_K2_s": {"300 K": 12, "600 K": 21, "900 K": 24}, "doping_at_that_power_factor_per_cm3": {"300 K": 4e+20, "600 K": 7e+20, "900 K": 9e+20}, "seebeck_coefficient_at_that_power_factor_microvolt_per_K": {"300 K": 146, "600 K": 176, "900 K": 187}, "gap_of_these_bands_eV": 3.89}, "structure": {"cell": {"a": 7.511, "b": 7.59, "c": 10.667}, "sites": [["La", "4a", 0, 0, 0], ["La", "4c", 0.25, 0.25, 0.25], ["Sc", "4d", 0.25, 0.25, 0.75], ["Ta", "4b", 0, 0, 0.5], ["O", "4e", 0, 0.25, 0.1281], ["O", "4e", 0, 0.25, 0.4371], ["O", "4e", 0, 0.25, 0.8415], ["O", "16j", 0.1931, 0.0375, 0.624]], "relaxed_in": "r²SCAN", "starting_structure": "a guess, made by putting other elements into another crystal's structure, and relaxing or resizing it with learned potentials"}, "ground_state": {"method": "r²SCAN", "program": "dft", "energy_above_hull_meV_per_atom": 0, "magnetic_order": "none"}, "notes_on_the_results": {"notes": ["The bands have a gap of 3.89 eV, against a gap of 3.97 eV without spin–orbit coupling. r²SCAN puts empty f bands too low and filled ones too high, so these results would be unreliable if the narrow f bands of La lay near a band edge, which this calculation doesn't tell.", "Within 0.3 eV of their top, the valence bands have maxima at the zone-boundary point k = (0, 0, 1) (one valley), at Γ (one valley, 0.01 eV lower), at Γ (one valley, 0.08 eV lower), at Γ (one valley, 0.21 eV lower) and further off at other points. Here k is in the reciprocal axes of the conventional cell. Valleys with a barrier of under 15 meV between them count as one."]}, "run_times": {"this_property": ["r²SCAN+SOC single point with band energies, 3 runs (22 atoms, 3×3×3 k-mesh): from 12 s (bands at 4 k-points) to 41 s (bands at 97 k-points) on 16 vCPUs (AMD EPYC), summing to 75 s.", "BoltzTraP2, band interpolation and Boltzmann transport (22 atoms, 21 bands, 96 irreducible k-points): 6 s on 4 vCPUs (Intel Xeon).", "BoltzTraP2, band interpolation and search for valleys (22 atoms, 21 bands, 96 irreducible k-points): 2 s on 4 vCPUs (Intel Xeon).", "Together these used 21 vCPU-minutes."]}}